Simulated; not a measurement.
{"formula": "NiRhPd4", "space_group": "C2/m", "property": "plasma frequency and Fermi velocity", "method": {"name": "r²SCAN", "program": "The DFT code and BoltzTraP2 26.3.1", "known_error": "In our tests on 28 metals, its plasma frequencies missed the measured ones by 13% in the median and were mostly too high, most of all in the magnets Fe and FeSn, at 1.7 and 2.6 times the measured."}, "notes": ["BoltzTraP2 interpolated the bands from 6422 irreducible k-points. The sums over the Fermi surface are at 300 K, without spin–orbit coupling. The plasma frequency is Drude's, unscreened. All electrons are taken to have one mean free path λ, which isn't calculated. Correlations that make electrons heavier are left out.", "These are the figures of the magnetic order that is given, and can change much with that order.", "The remaining notes are on the crystal's structure and ground state.", "r²SCAN can give a metal moments that are too large, or that the real one lacks, and can choose the wrong order."], "caution": "The crystal's structure or ground state is in some doubt; see the notes after the results.", "structure": {"cell": {"a": 14.15, "b": 2.728, "c": 4.714, "beta": 109.96}, "sites": [["Ni", "2a", 0, 0, 0], ["Rh", "2d", 0, 0.5, 0.5], ["Pd", "4i", 0.1642, 0, 0.8273], ["Pd", "4i", 0.3396, 0, 0.6803]], "relaxed_in": "r²SCAN", "starting_structure": "a calculated one from the Alexandria database"}, "values": {"plasma_frequency_eV": 5.74, "rms_fermi_velocity_1e5_m_per_s": 4.49, "resistivity_times_mean_free_path_1e-16_ohm_m2": 8.19, "lowest_plasma_frequency_eV": 5.03, "highest_plasma_frequency_eV": 6.51, "resistivity_times_mean_free_path_along_best_axis_1e-16_ohm_m2": 5.96, "resistivity_times_mean_free_path_along_worst_axis_1e-16_ohm_m2": 11.2, "spin_polarisation_of_current_percent": 20}, "ground_state": {"method": "r²SCAN", "program": "dft", "energy_above_hull_meV_per_atom": 50, "magnetic_order": "ferromagnetic"}, "notes_on_the_results": {"notes": ["The plasma frequency is 6.51 eV along b, 5.57 at 4° from the normal to the ab plane and 5.03 at 4° from a, with a root mean square of 5.74.", "The resistivity times λ is 5.96 × 10⁻¹⁶ Ω m² along b, 9.17 at 6° from the normal to the ab plane and 11.2 at 6° from a, with a harmonic mean of 8.19.", "The mean plasma frequency is 4.44 eV for the majority spin and 3.64 eV for the minority spin, which add in squares. In these sums the two spins have 0.23 and 0.66 states per eV and atom, with root-mean-square velocities of 6.85 and 3.30 × 10⁵ m/s. With one relaxation time, the current's spin polarisation is 20%, in favour of the majority spin.", "The remaining notes are on the crystal's structure and ground state.", "The ground state leaves out spin–orbit coupling, which is strong on Rh, and can change or remove the moments, and with them the order and any gap."]}, "run_times": {"this_property": ["r²SCAN single point with band energies, 22 runs (6 atoms, 972 k-points, spin-polarised): from 15 s (bands at 262 k-points) to 69 s (bands at 320 k-points) on 16 vCPUs, summing to 9.8 min.", "BoltzTraP2, band interpolation and Boltzmann transport, 3 runs (6 atoms): from 39 s (21 bands, 262 irreducible k-points) to 72 s (23 bands, 1,938 irreducible k-points) on 4 vCPUs (AMD EPYC), summing to 2.5 min.", "BoltzTraP2, band interpolation and Boltzmann transport (6 atoms, 24 bands, 6,422 irreducible k-points): 2.9 min on 32 vCPUs (AMD EPYC).", "Together these used 4.3 vCPU-hours."]}}